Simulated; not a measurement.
{"formula": "Sc2Ni2Sn", "space_group": "Cmmm", "property": "plasma frequency and Fermi velocity", "method": {"name": "r²SCAN", "program": "The DFT code and BoltzTraP2 26.3.1", "known_error": "In our tests on 28 metals, its plasma frequencies missed the measured ones by 13% in the median and were mostly too high, most of all in the magnets Fe and FeSn, at 1.7 and 2.6 times the measured."}, "notes": ["BoltzTraP2 interpolated the bands from 1017 irreducible k-points. The sums over the Fermi surface are at 300 K, without spin–orbit coupling. The plasma frequency is Drude's, unscreened. All electrons are taken to have one mean free path λ, which isn't calculated. Correlations that make electrons heavier are left out."], "structure": {"cell": {"a": 3.893, "b": 13.369, "c": 3.329}, "sites": [["Sc", "4i", 0, 0.1401, 0], ["Ni", "4j", 0, 0.3044, 0.5], ["Sn", "2c", 0.5, 0, 0.5]], "relaxed_in": "r²SCAN", "starting_structure": "a calculated one from the Alexandria database"}, "values": {"plasma_frequency_eV": 4.74, "rms_fermi_velocity_1e5_m_per_s": 5.13, "resistivity_times_mean_free_path_1e-16_ohm_m2": 11.9, "lowest_plasma_frequency_eV": 3.13, "highest_plasma_frequency_eV": 5.59, "resistivity_times_mean_free_path_along_best_axis_1e-16_ohm_m2": 9.54, "resistivity_times_mean_free_path_along_worst_axis_1e-16_ohm_m2": 21.1}, "ground_state": {"method": "r²SCAN", "program": "dft", "energy_above_hull_meV_per_atom": 20, "magnetic_order": "none"}, "notes_on_the_results": {"notes": ["The plasma frequency is 5.59 eV along c, 5.12 along a and 3.13 along b, with a root mean square of 4.74. On their own k-mesh, these sums have 0.57 states per eV and atom at the Fermi level.", "The resistivity times λ is 9.54 × 10⁻¹⁶ Ω m² along c, 10.0 along a and 21.1 along b, with a harmonic mean of 11.9.", "The remaining notes are on the crystal's structure and ground state.", "Another structure of this formula, a measured one (COD 1539766) in space group P4/mbm, lies 7 meV per atom below the crystal."]}, "run_times": {"this_property": ["r²SCAN single point with band energies, 4 runs (5 atoms, 480 k-points): from 15 s (bands at 152 k-points) to 27 s (bands at 320 k-points) on 4 vCPUs (Intel Xeon), summing to 87 s.", "r²SCAN single point with band energies (5 atoms, 480 k-points, bands at 1,017 k-points): 13 s on 16 vCPUs (Intel Xeon).", "BoltzTraP2, band interpolation and Boltzmann transport, 3 runs (5 atoms, 5 bands): from 4 s (152 irreducible k-points) to 6 s (1,017 irreducible k-points) on 4 vCPUs (AMD EPYC), summing to 15 s.", "Together these used 10 vCPU-minutes."]}}